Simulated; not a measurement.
{"formula": "RuMo2Te4", "space_group": "P1", "property": "band gap", "method": {"name": "HSE06, without phonons or spin–orbit coupling, but for the values that name the coupling", "program": "dft", "known_error": "In our tests on 13 compounds of Ru, Rh or Os without moments, to which it gave under 2.3 eV, HSE06's gap was always wider than the measured one, by 0.35 eV on average."}, "notes": ["HSE06's band edges were sought on its k-mesh, at points where the ground state's bands lie at or near their edges, and where its own levels pointed to a narrower gap. So a place that symmetry doesn't fix is usually taken from those bands, and is only rough.", "The change that spin–orbit coupling makes to the gap is from HSE06 made self-consistent with it.", "Coordinates of k are in the reciprocal axes of the conventional cell.", "The remaining notes are on the crystal's structure and ground state.", "The ground state's two gaps alone don't show whether spin–orbit coupling has inverted the bands."], "caution": "The crystal's structure or ground state is in some doubt; see the notes after the results.", "structure": {"cell": {"a": 7.051, "b": 7.095, "c": 7.111, "alpha": 92.85, "beta": 93.66, "gamma": 94.91}, "sites": [["Ru", "1a", 0, 0, 0], ["Ru", "1a", 0.13, 0.6917, 0.1632], ["Mo", "1a", 0.0845, 0.4937, 0.8184], ["Mo", "1a", 0.2976, 0.8293, 0.8626], ["Mo", "1a", 0.7915, 0.653, 0.9496], ["Mo", "1a", 0.9589, 0.7896, 0.6578], ["Te", "1a", 0.1654, 0.1287, 0.6881], ["Te", "1a", 0.2814, 0.6252, 0.522], ["Te", "1a", 0.33, 0.0272, 0.2009], ["Te", "1a", 0.4191, 0.5072, 0.0341], ["Te", "1a", 0.6686, 0.9776, 0.7855], ["Te", "1a", 0.7424, 0.4486, 0.6138], ["Te", "1a", 0.8242, 0.8535, 0.2853], ["Te", "1a", 0.9182, 0.3547, 0.1436]], "relaxed_in": "r²SCAN+rVV10", "starting_structure": "a calculated one from the Materials Project"}, "values": {"band_gap_eV": 0.53, "gap_type": "indirect", "valence_top_at": "Γ", "conduction_bottom_at": "zone-boundary point k = (0, 0.5, −0.5)", "least_direct_gap_eV": 0.7, "least_direct_gap_at": "near k = (0.06, −0.01, 0.03)", "band_gap_with_spin_orbit_eV": 0.35, "least_direct_gap_with_spin_orbit_eV": 0.52}, "ground_state": {"method": "r²SCAN+rVV10", "program": "dft", "energy_above_hull_meV_per_atom": 34, "band_gap_eV": 0.27, "band_gap_with_spin_orbit_eV": 0.12, "magnetic_order": "none"}, "notes_on_the_results": {"notes": ["The remaining notes are on the crystal's structure and ground state.", "The crystal lies 34 meV per atom above another structure of this formula, one built by analogy with a form of RuMo₂Se₄, in space group P-1."]}, "run_times": {"this_property": ["HSE06 single point with band energies, 3 runs (14 atoms, 48 k-points): from 64 s (bands at 7 k-points) to 91 s (bands at 14 k-points) on 32 vCPUs, summing to 3.8 min.", "HSE06 single point with band energies, 6 runs (14 atoms): from 40 s (12 k-points, bands at 9 k-points) to 2.3 min (3×3×3 k-mesh, bands at 14 k-points) on 16 vCPUs, summing to 8.9 min.", "HSE06 single point (14 atoms, 48 k-points): 3.5 min on 32 vCPUs (AMD EPYC).", "HSE06 single point, 2 runs (14 atoms): 70 s (12 k-points) and 5.0 min (3×3×3 k-mesh) on 16 vCPUs.", "HSE06+SOC single point with band energies, 3 runs (14 atoms, 3×3×3 k-mesh): from 4.0 min (bands at 4 k-points) to 9.4 min (bands at 15 k-points) on 32 vCPUs (AMD EPYC), summing to 20 min.", "Together these used 19 vCPU-hours."]}}